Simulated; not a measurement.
{"formula": "FeF2·2H2O", "space_group": "C2/m", "property": "band gap", "method": {"name": "HSE06, without phonons or spin–orbit coupling", "program": "dft", "known_error": "In our tests on 44 magnetic insulators of 3d metals, HSE06 missed the measured gap, mostly an edge of absorption, by 0.7 eV on average, and was usually too wide."}, "notes": ["Whether the gap is direct is judged in the zone of the magnetic cell, which is twice as large as the crystal's primitive cell and folds its bands.", "Excitations within a partly filled d shell can absorb light far below this gap.", "The remaining notes are on the crystal's structure and ground state.", "r²SCAN+U+rVV10 can choose the wrong magnetic order, or give one to a crystal that really has none."], "values": {"band_gap_eV": 3.84, "gap_type": "direct", "least_direct_gap_eV": 3.84, "sizes_of_the_largest_moments_within_atomic_spheres_μB": {"Fe": 3.49}}, "structure": {"cell": {"a": 6.292, "b": 7.805, "c": 3.176, "beta": 100.72}, "sites": [["Fe", "2a", 0, 0, 0], ["O", "4g", 0, 0.2666, 0], ["H", "8j", 0.1044, 0.3406, 0.1807], ["F", "4i", 0.2208, 0, 0.5969]], "relaxed_in": "r²SCAN+U+rVV10 (U = 2.5 eV on Fe)", "starting_structure": "a calculated one, made by putting other elements into a structure from the Materials Project or the Crystallography Open Database and relaxing it with the learned potential PET-OMat"}, "ground_state": {"method": "r²SCAN+U+rVV10", "program": "dft", "energy_above_hull_meV_per_atom": 0, "band_gap_eV": 3.13, "magnetic_order": "antiferromagnetic"}, "run_times": {"this_property": ["HSE06 single point with band energies (18 atoms, 45 k-points, bands at 7 k-points, spin-polarised): 14 s on 16 vCPUs (AMD EPYC)."]}}